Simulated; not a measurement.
{"formula": "Hf2InGa", "space_group": "P4/mmm", "property": "relaxed structure and formation energy", "method": {"name": "r²SCAN", "program": "dft", "known_error": "On alloys and other crystals with few anions or none in our tests, it missed measured formation enthalpies by 0.05 eV per atom and volumes by 1.5% on average. Its competing phases and elements may have used any of our builds. Put on one zero, their energies agreed within 0.13 meV per atom in nine of ten, but about one magnetic run in fifty ended in another state."}, "notes": ["A learned potential took the relaxation's first steps, and DFT finished it. No distortion of lower symmetry was looked for, except any that an order of spins or orbitals brings, so the crystal may be unstable against one.", "The values with spin–orbit coupling rest on a further run, with no atom moved. All the others leave it out.", "The hull is built from a list of measured and predicted phases of these elements, in the same method. Most of those were relaxed by a learned potential and then loosely by DFT, which in a few left the potential's cell as it was.", "In our tests the cohesive energies of 22 transition metals missed by 0.4 eV per atom on average, and a compound carries its elements' errors in proportion.", "The states at the Fermi level are averaged over about 0.1 eV.", "The formation energy is relative to hcp Hf, tetragonal In and α-Ga.", "Our list of phases has no other structure of this formula, so none was compared."], "values": {"formation_energy_eV_per_atom": -0.367, "energy_above_hull_meV_per_atom": 64, "cohesive_energy_eV_per_atom": 4.86, "band_gap_eV": 0.0, "states_at_fermi_level_per_eV_per_atom": 0.56, "unenhanced_sommerfeld_coefficient_mJ_per_K2_per_mol_of_atoms": 1.32, "density_g_per_cm3": 11.42, "volume_Å3_per_atom": 19.68, "magnetic_order": "none", "formation_energy_with_spin_orbit_eV_per_atom": -0.367, "band_gap_with_spin_orbit_eV": 0.0, "states_at_fermi_level_with_spin_orbit_per_eV_per_atom": 0.56, "dimensions_of_bonding": 3, "is_polar": false, "nearest_neighbours_Å": {"Hf–Ga": 2.89, "In–In": 3.04}, "neighbours": {"Hf": "4 Ga at 2.89 Å, 4 Hf at 3.04 Å and 4 In at 3.17 Å [cuboctahedron]", "In": "4 In at 3.04 Å and 8 Hf at 3.17 Å [cuboctahedron]", "Ga": "8 Hf at 2.89 Å and 4 Ga at 3.04 Å [cuboctahedron]"}, "lowest_mixture_of_other_formulas": [{"formula": "HfGa", "space_group": "I4_1/amd", "share_of_atoms": 0.5, "formation_energy_eV_per_atom": -0.604, "structure_is_by_analogy": true}, {"formula": "HfIn", "space_group": "P4/mmm", "share_of_atoms": 0.5, "formation_energy_eV_per_atom": -0.257, "structure_is_by_analogy": true}], "energy_above_that_mixture_meV_per_atom": 64}, "structure": {"cell": {"a": 3.043, "c": 8.504}, "sites": [["Hf", "2g", 0, 0, 0.2738], ["In", "1c", 0.5, 0.5, 0], ["Ga", "1d", 0.5, 0.5, 0.5]], "relaxed_in": "r²SCAN", "before_relaxation": {"source": "a calculated one from the Alexandria database", "space_group": "P4/mmm", "cell": {"a": 3.06, "c": 8.567}, "sites": [["Hf", "2g", 0, 0, 0.2742], ["In", "1c", 0.5, 0.5, 0], ["Ga", "1d", 0.5, 0.5, 0.5]]}}, "notes_on_the_results": {"notes": ["The HfGa in the mixture lies 29 meV per atom below a measured form, which is in space group Pbcm (COD 1522450).", "No lower state came from starting with parallel or opposed spins. The first, coarse run had moments, which died in the relaxation."]}, "run_times": {"relaxation_and_ground_state": ["The learned potential PET-MAD, first guess at the structure, which DFT may not use (4 atoms): 12 s on 4 vCPUs (Intel Xeon).", "r²SCAN single point, 11 runs: from 5 s (4 atoms, 128 k-points, spin-polarised) to 17 s (8 atoms, 256 k-points, spin-polarised, light settings) on 4 vCPUs (AMD EPYC), summing to 1.7 min.", "r²SCAN relaxation, 2 runs (4 atoms, 432 k-points, spin-polarised, 5 steps): 21 to 23 s each on 4 vCPUs.", "r²SCAN relaxation (4 atoms, 2,704 k-points, 5 steps): 13 s on 16 vCPUs (Intel Xeon).", "r²SCAN single point with band energies (4 atoms, 588 k-points, bands at 256 k-points): 11 s on 4 vCPUs (AMD EPYC).", "r²SCAN single point with density of states (4 atoms, 2,000 k-points): 15 s on 4 vCPUs (AMD EPYC).", "r²SCAN+SOC single point with density of states (4 atoms, 2,000 k-points): 14 s on 16 vCPUs (Intel Xeon).", "Together these used 19 vCPU-minutes."]}}